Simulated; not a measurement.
{"formula": "HfB2O5", "space_group": "P2_1/c", "property": "relaxed structure and ground state", "method": {"name": "AM05", "program": "VASP 6.6.1", "in_general": "The crystal is relaxed with density functional theory in VASP, a plane-wave PAW code, using AM05, a GGA functional, with spin. DFT starts from a learned potential's guess (PET-MAD or PET-OMat) where that lies near the starting structure, and from the starting structure too where the guess goes far. A few collinear magnetic orders are tried wherever a moment survives, and the relaxation keeps the starting symmetry unless such an order lowers it. All this is at 0 K, for perfectly ordered crystals, without zero-point energy, spin–orbit coupling, a Hubbard U or long-range dispersion forces. VASP gives the energies, forces and stresses, and our own optimiser moves the atoms and the cell, with the stress corrected for the finite cutoff."}, "values": {"volume_Å3_per_atom": 8.47, "density_g_per_cm3": 6.87, "band_gap_eV": 4.46, "least_direct_gap_eV": 4.6, "magnetic_order": "none"}, "structure": {"cell": {"a": 4.379, "b": 6.898, "c": 8.971, "beta": 90.61}, "sites": [["Hf", "4e", 0.0005, 0.1119, 0.1707], ["B", "4e", 0.4651, 0.0875, 0.6674], ["B", "4e", 0.4725, 0.7289, 0.5762], ["O", "4e", 0.2113, 0.5909, 0.8199], ["O", "4e", 0.2298, 0.5969, 0.5319], ["O", "4e", 0.3039, 0.1549, 0.8087], ["O", "4e", 0.3298, 0.6047, 0.1508], ["O", "4e", 0.3476, 0.2228, 0.5557]], "relaxed_in": "AM05", "starting_structure": "a calculated one from the Materials Project", "before_relaxation": {"space_group": "P2_1/c", "cell": {"a": 4.373, "b": 6.889, "c": 8.959, "beta": 90.62}, "sites": [["Hf", "4e", 0.0008, 0.1119, 0.1705], ["B", "4e", 0.464, 0.0869, 0.6668], ["B", "4e", 0.4731, 0.7287, 0.5762], ["O", "4e", 0.2123, 0.5904, 0.8201], ["O", "4e", 0.2306, 0.5965, 0.5317], ["O", "4e", 0.3034, 0.155, 0.8086], ["O", "4e", 0.329, 0.6052, 0.1508], ["O", "4e", 0.3464, 0.2224, 0.5553]]}}, "notes_on_the_results": {"notes": ["Relaxed HfB₂O₅: space group P2_1/c, 32 atoms in the primitive cell, 8.47 Å³ per atom, 6.87 g/cm³", "Neighbours: Hf has 8 O at 2.07 to 2.42 Å [2 more O at 3.24 to 3.33 Å]. B1 and B2 have 4 O at 1.42 to 1.53 Å. O1 and O2 have 1 B at 1.42 to 1.45 Å and 2 Hf at 2.07 to 2.25 Å. O3 has 2 B at 1.50 and 1.53 Å (112° apart) and 2 Hf at 2.28 and 2.42 Å. O4 and O5 have 2 B at 1.46 to 1.47 Å (121 to 126° apart) and 1 Hf at 2.17 Å. The shortest Hf–Hf distance is 3.43 Å.", "Elemental O couldn't be calculated in AM05, so there is no formation energy.", "Magnetism: no moments survive from a start with parallel spins.", "Band gap (AM05): 4.46 eV, indirect, from the zone-boundary point k = (0.5, 0, 0) to Γ. The least direct gap is 4.60 eV, at a point near k = (0.03, 0.18, −0.1). Here k is in the reciprocal axes of the conventional cell."]}, "run_times": {"this_calculation": ["The learned potential PET-MAD, first guess at the structure, which DFT may not use (32 atoms): 17 s on 4 vCPUs (Intel Xeon).", "VASP, AM05 single point, 2 runs (32 atoms): 4.0 min (72 k-points) and 13 min (24 k-points, spin-polarised, light settings) on 32 vCPUs (AMD EPYC).", "The learned potential PET-OMat, finite-difference Hessian to precondition DFT's relaxation (32 atoms): 13 s on 4 vCPUs (AMD EPYC).", "VASP, AM05 relaxation (32 atoms, 24 k-points, 3 steps): 2.5 min on 32 vCPUs (AMD EPYC).", "VASP, AM05 single point with band energies (32 atoms, 36 k-points, bands at 157 k-points): 9.1 min on 32 vCPUs (AMD EPYC).", "Together these used 15 vCPU-hours."]}}